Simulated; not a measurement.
{"formula": "CrFe2Pd8", "space_group": "C2/m", "property": "relaxed structure and formation energy", "method": {"name": "r²SCAN", "program": "dft", "known_error": "On magnetic metals in our tests, it missed measured formation enthalpies by 0.08 eV per atom and volumes by 2% on average. Its competing phases and elements may have used any of our builds. Put on one zero, their energies agreed within 0.13 meV per atom in nine of ten, but about one magnetic run in fifty ended in another state."}, "notes": ["A learned potential took the relaxation's first steps, and DFT finished it. No distortion of lower symmetry was looked for, except any that an order of spins or orbitals brings, so the crystal may be unstable against one.", "The hull is built from a list of measured and predicted phases of these elements, in the same method. Most of those were relaxed by a learned potential and then loosely by DFT, which in a few left the potential's cell as it was.", "In our tests the cohesive energies of 22 transition metals missed by 0.4 eV per atom on average, and a compound carries its elements' errors in proportion.", "The states at the Fermi level are averaged over about 0.1 eV.", "A label such as Pd1 counts that element's sites, in the structure's order.", "Our list of phases has no other structure of this formula, so none was compared.", "r²SCAN puts the magnetic metals Cr, Fe and Co too low in energy beside many of their compounds, so one that has been made can seem unstable, most of all where that element is among its competing phases. In our tests, the formation energies of CoSb, Co₂P, Zr₂Co, HfCo₂, FeGe, FeSi and Cr₃Si lay about 0.1 to 0.2 eV per atom above measured ones, but those of Pt's alloys with Cr or Fe (CrPt₃, FePt, FePt₃ and Fe₃Pt) lay about as far below.", "r²SCAN can give a metal moments that are too large, or that the real one lacks, and can choose the wrong order."], "values": {"formation_energy_eV_per_atom": -0.154, "energy_above_hull_meV_per_atom": 6, "cohesive_energy_eV_per_atom": 4.3, "band_gap_eV": 0.0, "states_at_fermi_level_per_eV_per_atom": 0.54, "unenhanced_sommerfeld_coefficient_mJ_per_K2_per_mol_of_atoms": 1.27, "density_g_per_cm3": 10.55, "volume_Å3_per_atom": 14.52, "magnetic_order": "ferrimagnetic", "kind_of_order_is_decided_in_this_method": true, "net_moment_μB_per_formula_unit": 4.6, "dimensions_of_bonding": 3, "is_polar": false, "nearest_neighbours_Å": {"Fe–Pd": 2.6, "Cr–Pd": 2.67}, "neighbours": {"Cr": "12 Pd at 2.67 to 2.84 Å [cuboctahedron]", "Fe": "10 Pd at 2.60 to 2.74 Å and 2 Fe at 2.95 Å [cuboctahedron]", "Pd1": "3 Fe (2 at 2.64 and 1 at 2.72 Å), 8 Pd at 2.71 to 2.92 Å and 1 Cr at 2.77 Å [cuboctahedron]", "Pd2": "3 Fe (1 at 2.60 and 2 at 2.74 Å), 1 Cr at 2.67 Å and 8 Pd (2 at 2.71, 4 at 2.73 and 2 at 2.78 Å) [cuboctahedron]", "Pd3": "3 Fe at 2.64 Å, 7 Pd at 2.71 to 2.84 Å and 2 Cr at 2.84 Å [cuboctahedron]", "Pd4": "1 Fe at 2.65 Å, 9 Pd at 2.73 to 2.84 Å and 2 Cr at 2.75 Å [cuboctahedron]"}, "shortest_distances_of_other_pairs_Å": {"Cr–Fe": 3.79, "Cr–Cr": 3.94}, "lowest_mixture_of_other_formulas": [{"formula": "CrPd3", "space_group": "Pm-3m", "share_of_atoms": 0.364, "formation_energy_eV_per_atom": -0.161, "structure_is_from": "the Materials Project"}, {"formula": "FePd2", "space_group": "I4/mmm", "share_of_atoms": 0.364, "formation_energy_eV_per_atom": -0.161, "structure_is_from": "Alexandria"}, {"formula": "Fe2Pd7", "space_group": "Fmmm", "share_of_atoms": 0.273, "formation_energy_eV_per_atom": -0.157, "structure_is_by_analogy": true}], "energy_above_that_mixture_meV_per_atom": 6}, "structure": {"cell": {"a": 13.769, "b": 3.936, "c": 6.164, "beta": 106.98}, "sites": [["Cr", "2a", 0, 0, 0], ["Fe", "4i", 0.277, 0, 0.349], ["Pd", "4i", 0.0996, 0, 0.4603], ["Pd", "4i", 0.1802, 0, 0.918], ["Pd", "4i", 0.3538, 0, 0.7947], ["Pd", "4i", 0.4557, 0, 0.2673]], "relaxed_in": "r²SCAN", "before_relaxation": {"source": "a calculated one from the Alexandria database", "space_group": "C2/m", "cell": {"a": 13.917, "b": 3.951, "c": 6.169, "beta": 106.13}, "sites": [["Cr", "2a", 0, 0, 0], ["Fe", "4i", 0.2758, 0, 0.3528], ["Pd", "4i", 0.0988, 0, 0.4592], ["Pd", "4i", 0.1804, 0, 0.9179], ["Pd", "4i", 0.356, 0, 0.8016], ["Pd", "4i", 0.4558, 0, 0.2685]]}}, "notes_on_the_results": {"notes": ["The formation energy is relative to antiferromagnetic bcc Cr, ferromagnetic bcc Fe and fcc Pd (ferromagnetic in r²SCAN, unlike the real metal; the moments lower that metal by about 10 meV per Pd atom)."]}, "run_times": {"relaxation_and_ground_state": ["The learned potential PET-OMat, first guess at the structure, which DFT may not use (11 atoms): 10 s on 4 vCPUs (AMD EPYC).", "r²SCAN single point (11 atoms, 72 k-points, spin-polarised): 14 s on 4 vCPUs (AMD EPYC).", "r²SCAN single point, 18 runs (spin-polarised): from 15 s (11 atoms, 336 k-points, light settings) to 40 s (22 atoms, 168 k-points, light settings) on 16 vCPUs, summing to 8.1 min.", "r²SCAN relaxation, 2 runs (11 atoms, 240 k-points, spin-polarised, 5 steps): 25 to 28 s each on 16 vCPUs (AMD EPYC).", "r²SCAN single point with band energies (11 atoms, 600 k-points, bands at 404 k-points, spin-polarised): 41 s on 16 vCPUs (AMD EPYC).", "Together these used 2.6 vCPU-hours."]}}